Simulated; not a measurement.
{"formula": "Ca3IrN3", "space_group": "Cmcm", "property": "orbital make-up of the electronic states", "method": {"name": "r²SCAN, with Löwdin's projections of the states", "program": "our DFT code", "known_error": "In our tests on 61 crystals, our DFT code and VASP agreed within 0.05 eV on a centre and 1 point on a share nine times in ten, but another choice of orbitals often changes a share by 10 to 60% of itself, and typically moves a centre by 0.1 eV, or by 0.3 for an early metal's d and 0.7 for a metal's p."}, "notes": ["Our DFT code projects the states on free atoms' orbitals, made orthogonal by Löwdin's method, and our own script averages over energy, so counts and shares are approximate.", "A shell's centre is the mean energy of the middle 80% of its filled states, over all its element's atoms, and its marks are the means around their 10% and 90% points. Its count includes its share of the bonds, so a formally empty shell has one too.", "What a shell has below the lowest energy that is counted, as in the 2s bands of N, O and F, is left out, so its count can be short.", "Energies are from the Fermi level, and states are counted down to −12 eV. A shell may have gaps between its marks, so its centre is a mean and needn't be a level. Weight in a distant band can pull a mark far out, and the centre too.", "Densities of states are of both spins, and are converged to about 5%, except beside narrow peaks and in dips. Those at the Fermi level are averaged over about 0.1 eV, so beside a steep edge they take in its tail.", "The rest of the states lies in shells that aren't named, such as most elements' outer s, or in no orbital, as between the atoms. Most metals' empty p shells aren't projected on, so their neighbours' counts and shares take in part of that weight.", "The empty d shell of Ca is projected on for the shares, and not for the counts.", "The d shell of Ca is wide enough to take in part of the neighbours' states, so its weight at the Fermi level can be too high.", "These states are calculated without spin–orbit coupling, which would split Ir 5d."], "values": {"filled_shells": {"Ir 5d": {"electrons_per_atom": 7.2, "centre_eV": -4.37, "lower_mark_eV": -6.3, "upper_mark_eV": -0.8}, "N 2p": {"electrons_per_atom": 4.5, "centre_eV": -3.89, "lower_mark_eV": -6.0, "upper_mark_eV": -1.2}}, "states_at_the_fermi_level_per_eV_per_atom": 0.42, "mean_states_per_eV_per_atom_in_ranges_from_the_fermi_level": {"−1.5 to 0 eV": 0.38, "−0.3 to 0 eV": 0.23, "0 to 0.3 eV": 0.47, "0 to 1.5 eV": 0.46}, "shares_at_the_fermi_level_percent": {"N 2p": 33, "Ca 3d": 31, "Ir 5d": 25, "the rest": 10}, "states_at_the_fermi_level_per_eV_per_atom_of_its_element": {"Ca 3d": 0.31, "Ir 5d": 0.73, "N 2p": 0.32}}, "structure": {"cell": {"a": 8.499, "b": 10.345, "c": 4.948}, "sites": [["Ca", "4c", 0, 0.1067, 0.25], ["Ca", "8g", 0.2136, 0.3841, 0.25], ["Ir", "4c", 0, 0.6953, 0.25], ["N", "4c", 0, 0.8798, 0.25], ["N", "8g", 0.2061, 0.6213, 0.25]], "relaxed_in": "r²SCAN", "starting_structure": "a calculated one from the Open Quantum Materials Database"}, "ground_state": {"method": "r²SCAN", "program": "our DFT code", "energy_above_hull_meV_per_atom": 0, "magnetic_order": "none"}, "notes_on_the_results": {"notes": ["Within 1.5 eV of the Fermi level the density of states, per eV and atom and averaged over about 0.1 eV, is highest (0.70) at +0.75 eV. Unaveraged, it is under 0.002, as in a gap or a very light band, from about −2.34 to −1.44 eV."]}, "run_times": {"this_property": ["Our DFT code, r²SCAN single point with density of states, 2 runs (14 atoms, 252 k-points, 1,300-point k-mesh for the density of states): 21 to 23 s each on 16 vCPUs (AMD EPYC).", "Of these, the runs added for the analysis of the shells (methods run: r²SCAN) used 6.1 vCPU-minutes.", "Of these, the runs added for the analysis of the Fermi level (methods run: r²SCAN) used 5.6 vCPU-minutes.", "A calculation may also rest on runs that weren't added for it."]}}